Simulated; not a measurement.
{"formula": "Sr2LaPaBi4", "space_group": "P2/m", "property": "spin–orbit splittings at the band edges", "method": {"name": "r²SCAN with spin–orbit coupling", "program": "our DFT code", "known_error": "In our tests on 11 semiconductors with no atom heavier than tellurium, r²SCAN's split-off energies were typically 5% under the measured ones (in Carrier and Wei, arXiv:cond-mat/0403409), while its gaps are usually too narrow, and its spin splittings have had only one test against measurement (Sakano et al., arXiv:1205.3005)."}, "notes": ["The bands, and so the gap, were made self-consistent with spin–orbit coupling, with no atom moved.", "The crystal has an inversion, which with time reversal keeps every level twofold, so no band's spins are split.", "Coordinates of k are in the reciprocal axes of the conventional cell.", "The remaining notes are on the crystal's structure and ground state.", "Few compounds of Pa have been made, so a missing competing phase is likelier than usual.", "The ground state's two gaps alone don't show whether spin–orbit coupling has inverted the bands.", "Without spin–orbit coupling, the gap in r²SCAN+rVV10 of a compound of Pb, Bi or Po can be far wider than the real one, as it is in PbTe and Bi₂Te₃.", "With spin–orbit coupling a gap in r²SCAN+rVV10 is usually too narrow, unless the bands are inverted, so it needn't be nearer the real one than the gap without."], "caution": "Some of these results are doubtful; see the notes after them.", "structure": {"cell": {"a": 8.076, "b": 4.673, "c": 8.121, "beta": 109.23}, "sites": [["Sr", "1a", 0, 0, 0], ["Sr", "1e", 0.5, 0.5, 0], ["La", "1f", 0, 0.5, 0.5], ["Pa", "1g", 0.5, 0, 0.5], ["Bi", "2m", 0.2588, 0, 0.7305], ["Bi", "2n", 0.271, 0.5, 0.2752]], "relaxed_in": "r²SCAN+rVV10", "starting_structure": "a calculated one from the Alexandria database"}, "values": {"r²SCAN_gap_without_the_coupling_eV": 0.47, "r²SCAN_gap_with_the_coupling_eV": 0.13, "valence_top_at": "zone-boundary point k = (0.5, 0, −0.5)", "conduction_bottom_at": "near k = (0.33, 0.5, 0.33)", "valence_spin_splitting_meV": 0, "valence_spin_splitting_coefficient_α_eV_Å": 0, "conduction_spin_splitting_meV": 0, "conduction_spin_splitting_coefficient_α_eV_Å": 0}, "ground_state": {"method": "r²SCAN+rVV10", "program": "our DFT code", "energy_above_hull_meV_per_atom": 14, "magnetic_order": "none"}, "repeats": [{"of": "a study of the band edges with spin–orbit coupling", "report": ["VASP calculated the crystal again in r²SCAN with spin–orbit coupling, self-consistently and with no atom moved. VASP's levels were taken at the k-points of our DFT code's edges. The bands without the coupling are our DFT code's.", "Band gap with the coupling: 0.11 eV, indirect, from the zone-boundary point k = (0.5, 0, −0.5) to a point near k = (0.33, 0.5, 0.33). At the valence edge's k-point the direct gap is only 64 meV wider. Here k is in the reciprocal axes of the conventional cell.", "Without the coupling, the conduction edge at Γ has three levels within 201 meV. With it, the second pair of levels there lies 149 meV higher than the first, and the third 584 meV higher. The closest fit to one threefold level has a split-off energy of 493 meV, with the reverse of the coupling's sign in p orbitals. That doesn't count as a value, since they may be unrelated f levels of La or Pa.", "Without the coupling, the valence edge isn't a threefold level that lies clear of the other bands, so it gets no split-off energy.", "The crystal has an inversion, which with time reversal keeps every level twofold, so no band's spins are split."]}], "notes_on_the_results": {"notes": ["In so narrow a gap the coupling may have inverted the bands, which this calculation doesn't check.", "Without the coupling, the conduction edge at Γ has three levels within 201 meV. With it, the second pair of levels there lies 196 meV higher than the first, and the third 629 meV higher. The closest fit to one threefold level has a split-off energy of 511 meV, with the reverse of the coupling's sign in p orbitals. That doesn't count as a value, since they may be unrelated f levels of La or Pa.", "Without the coupling, the valence edge isn't a threefold level that lies clear of the other bands, so it gets no split-off energy."]}, "run_times": {"this_property": ["Our DFT code, r²SCAN single point, 2 runs (8 atoms): 10 s (32 k-points) and 24 s (128 k-points) on 4 vCPUs (Intel Xeon).", "Our DFT code, r²SCAN single point with band energies (8 atoms, 80 k-points, bands at 137 k-points): 15 s on 16 vCPUs (Intel Xeon).", "Our DFT code, r²SCAN single point with band energies (8 atoms, 80 k-points, bands at 10 k-points): 15 s on 4 vCPUs (Intel Xeon).", "Our DFT code, r²SCAN+SOC single point with band energies (8 atoms, 54 k-points, with a search for the band edges over many further k-points): 12 s on 16 vCPUs (Intel Xeon).", "Together these used 10 vCPU-minutes."]}}